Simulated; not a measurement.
{"material": "amorphous SiO₂/largely crystalline HfO₂ with an oxide layer of 50% La and 50% Th", "family": "dipole layers between amorphous silica and largely crystalline hafnia", "design": {"dopant": "Th", "codopant": "La", "share": 50}, "added_cations_1e14_per_cm2": {"La": 3.63, "Th": 3.63}, "method": "Learned potentials made this structure. NEP89 quenched the two films, and PET-MAD relaxed them, and then, with every mass set to 25 u, melted the middle of the stack at 5000 K, held it at 3200 K for 4.5 ps, cooled it to 1400 K in 9 ps and then to 100 K, and relaxed it. r²SCAN at 500 eV (PAW, Γ point, dipole correction) then relaxed it for up to 12 steps, towards 0.12 eV/Å. Atoms tagged 0 stayed where the potentials put them, and those tagged 2 moved as one body. The undoped stacks' and crystalline oxides' values were calculated beforehand in the DFT code, with the same PAW files. A threshold shift is the vacuum step of a blank, which is the same stack with a layer of HfO₂, less this stack's.", "check_against_measurements": "This method missed its check: for six elements, differences between mean shifts were 0.32 V off, where 0.25 was allowed and predicting no change gives 0.44. That supports a large change's direction, and not its size. The other quantities are unchecked. No measured shift was compared for Th.", "limits": "There is no silicon channel, gate metal or fixed charge, and the layer was put at the interface by hand. The potentials have no explicit long-range electrostatics. PET-MAD's energies favour large dipoles more than r²SCAN's do, so it probably exaggerates differences between layers. The slab's free faces can set its gap. The melt's height is fixed by an assumed volume for each oxide, which the added thickness mostly repeats.", "note": "This is one small glass. Its step scatters from glass to glass by 0.6 to 1.2 V, depending on the layer, so only the mean of many is a prediction. A state's shares are as the DFT code divides it among the atoms, and another division would give other shares.", "zero_of_the_shifts": "The blank only adds HfO₂ to HfO₂, which should shift nothing, yet its vacuum step lies 0.26 ± 0.05 V from that of the stack with no layer, for an unknown cause. So the zero of these shifts is unsure by about that much, and those from the blank were mostly more negative than the measured ones.", "threshold_shift_of_all_cells_V": {"mean": -0.472, "standard_error": 0.069, "cells": 128, "mean_from_the_stack_with_no_layer": -0.207}, "r2SCAN": {"vacuum_step_hafnia_less_silica_eV": -0.81, "slab_gap_eV": 4.44, "highest_filled_state_shares": {"Si": 0.0, "O": 0.93, "Hf": 0.02, "Th": 0.03, "La": 0.02}, "lowest_empty_state_shares": {"Si": 0.02, "O": 0.41, "Hf": 0.2, "Th": 0.15, "La": 0.21}, "threshold_shift_V": -0.438, "largest_force_left_eV_per_angstrom": 0.052, "dopants": {"La": {"effective_coordination_number": 5.73, "oxygen_bond_angstrom": 2.444, "share_of_its_oxygens_on_Si": 0.29, "share_of_its_oxygens_on_Hf": 0.71}, "Th": {"effective_coordination_number": 6.13, "oxygen_bond_angstrom": 2.378, "share_of_its_oxygens_on_Si": 0.4, "share_of_its_oxygens_on_Hf": 0.6}}, "Si_O_Si_bridges": 43, "oxygens_on_one_Si": 11, "O_O_bonds": 0}, "structure_from_the_learned_potentials": {"cell_angstrom": [10.5, 10.5, 30.0], "elements": "Si O O O O O O Si O Si O O Si O Si Si O O O O O O O Si O Si Si Si O Si O O Si O Si O O O Si Si O O O O O O Si Si O O O O O O Si Si O O O O O Si Si O O O O Si O Si O Si Hf O O Hf O O Hf Hf Hf O O Hf O O Hf O O O O O O Hf Hf O O Hf O O O O O O O O Hf O O Hf O O Hf Hf O O Hf O O O O O O Hf O Hf O O O Hf O O O Hf Hf Hf Hf O O O O O Hf Hf O O Th Th O O O O La O Th La O O O Th La O O La O O", "tags": "1110101010101110100110010101011000111110100101100001110011010011010000012111122211122211212122121112111211122212212212112221211112122121212122221111111111111111111111", "positions_angstrom": [[7.611, 4.172, 12.097], [3.848, 9.789, 10.592], [0.391, 6.446, 13.437], [4.388, 4.452, 6.318], [3.624, 6.539, 13.388], [7.135, 4.186, 6.251], [4.438, 1.306, 12.185], [8.097, 5.47, 6.627], [7.015, 3.102, 13.165], [2.338, 1.19, 6.063], [5.976, 1.136, 10.052], [5.652, 2.505, 7.696], [5.922, 7.436, 9.884], [7.169, 6.415, 10.014], [0.554, 2.153, 13.766], [0.326, 8.301, 8.688], [9.057, 4.631, 12.648], [5.387, 7.601, 8.296], [7.51, 8.94, 7.229], [8.928, 9.707, 11.709], [4.751, 6.864, 10.86], [2.685, 3.723, 8.03], [7.8, 0.941, 7.82], [1.474, 3.984, 11.223], [9.202, 10.196, 5.674], [9.06, 10.202, 13.247], [0.176, 9.542, 6.005], [3.491, 6.308, 11.771], [9.549, 5.746, 5.926], [4.435, 0.86, 10.65], [0.403, 5.208, 11.074], [5.148, 8.707, 6.034], [6.307, 1.23, 8.467], [0.181, 9.492, 7.619], [2.397, 9.084, 10.908], [6.548, 5.356, 12.528], [9.439, 8.287, 9.535], [2.432, 7.524, 11.489], [7.374, 5.008, 9.321], [5.132, 10.328, 6.29], [10.359, 3.103, 14.879], [1.743, 5.409, 6.09], [5.978, 4.854, 8.532], [2.912, 4.832, 11.358], [0.517, 6.892, 7.897], [3.47, 1.73, 9.681], [6.185, 4.669, 14.005], [0.481, 6.482, 6.323], [0.49, 7.967, 5.538], [2.345, 2.781, 5.605], [3.814, 0.568, 5.745], [6.856, 8.624, 10.627], [1.582, 8.82, 9.547], [1.097, 8.858, 16.149], [2.765, 4.144, 6.46], [6.256, 7.944, 6.965], [1.236, 3.051, 12.557], [8.984, 7.108, 11.769], [8.501, 5.274, 8.202], [7.661, 3.906, 10.48], [6.557, 0.323, 5.628], [7.849, 10.387, 6.558], [8.524, 8.385, 10.861], [1.645, 9.759, 12.152], [1.267, 0.123, 5.433], [1.288, 2.96, 9.95], [5.297, 0.058, 7.916], [2.272, 2.344, 8.776], [1.971, 1.234, 7.646], [5.749, 4.013, 7.142], [7.004, 6.656, 6.347], [9.984, 5.904, 12.238], [10.053, 2.263, 24.132], [2.033, 0.525, 20.992], [0.194, 0.327, 19.311], [8.55, 7.39, 19.29], [5.788, 6.247, 14.743], [3.655, 4.012, 24.558], [2.213, 7.511, 23.037], [4.804, 5.76, 24.125], [3.843, 5.574, 15.451], [9.584, 5.509, 19.537], [9.913, 9.095, 14.126], [10.051, 5.762, 24.14], [6.053, 5.761, 22.54], [6.095, 0.51, 24.506], [8.365, 3.909, 19.12], [7.317, 7.325, 20.936], [8.904, 7.514, 24.567], [7.086, 9.003, 19.027], [8.907, 0.519, 24.566], [4.129, 7.265, 16.664], [8.904, 4.011, 24.562], [4.802, 9.258, 24.13], [1.172, 9.276, 20.346], [0.803, 9.256, 22.555], [2.119, 7.509, 20.916], [9.172, 8.714, 16.108], [7.238, 0.552, 20.934], [0.846, 4.014, 24.505], [7.207, 4.058, 20.899], [7.093, 5.847, 18.669], [1.939, 6.472, 15.618], [3.331, 9.259, 22.743], [3.363, 1.027, 16.634], [9.422, 8.736, 18.065], [0.916, 5.953, 20.357], [8.582, 2.264, 22.743], [0.847, 0.513, 24.505], [7.468, 7.513, 23.033], [9.286, 0.277, 16.471], [3.655, 7.511, 24.557], [10.054, 9.262, 24.142], [5.848, 2.167, 20.494], [8.581, 9.265, 22.756], [3.327, 5.761, 22.741], [6.989, 6.097, 16.475], [0.81, 2.262, 22.549], [5.26, 4.866, 16.911], [7.223, 8.136, 15.875], [0.801, 5.766, 22.553], [3.334, 2.26, 22.748], [6.096, 4.018, 24.505], [1.015, 2.188, 20.297], [3.656, 0.509, 24.561], [5.804, 5.748, 20.391], [9.602, 2.601, 19.901], [1.955, 2.32, 18.528], [10.162, 7.848, 20.401], [7.469, 0.514, 23.038], [1.686, 4.093, 20.816], [8.58, 5.764, 22.752], [6.095, 7.507, 24.501], [5.741, 9.239, 20.429], [7.466, 4.014, 23.033], [2.352, 7.638, 17.352], [4.802, 2.261, 24.137], [9.039, 6.537, 16.624], [6.056, 2.267, 22.555], [4.803, 3.938, 19.895], [0.845, 7.513, 24.515], [6.056, 9.257, 22.548], [2.217, 4.011, 23.032], [2.218, 0.51, 23.034], [4.832, 7.451, 20.131], [7.39, 4.566, 15.173], [4.296, 2.952, 17.605], [4.053, 1.444, 14.37], [8.934, 3.573, 17.256], [7.607, 10.313, 13.964], [9.788, 1.181, 13.292], [6.857, 2.391, 18.77], [0.29, 4.838, 16.388], [2.196, 9.265, 18.569], [1.711, 8.25, 13.879], [5.892, 8.5, 13.922], [5.689, 1.964, 15.855], [4.017, 9.59, 14.249], [4.837, 0.52, 19.983], [1.329, 0.55, 17.137], [8.433, 0.435, 18.828], [2.827, 3.987, 16.261], [1.677, 1.261, 14.536], [8.024, 2.192, 15.296], [4.702, 4.025, 14.206], [1.54, 6.166, 18.416]]}, "structure_after_r2SCAN": {"cell_angstrom": [10.5, 10.5, 30.0], "elements": "Si O O O O O O Si O Si O O Si O Si Si O O O O O O O Si O Si Si Si O Si O O Si O Si O O O Si Si O O O O O O Si Si O O O O O O Si Si O O O O O Si Si O O O O Si O Si O Si Hf O O Hf O O Hf Hf Hf O O Hf O O Hf O O O O O O Hf Hf O O Hf O O O O O O O O Hf O O Hf O O Hf Hf O O Hf O O O O O O Hf O Hf O O O Hf O O O Hf Hf Hf Hf O O O O O Hf Hf O O Th Th O O O O La O Th La O O O Th La O O La O O", "tags": "1110101010101110100110010101011000111110100101100001110011010011010000012111122211122211212122121112111211122212212212112221211112122121212122221111111111111111111111", "positions_angstrom": [[7.656, 4.17, 12.043], [3.89, 9.793, 10.527], [0.417, 6.505, 13.381], [4.388, 4.452, 6.318], [3.61, 6.586, 13.316], [7.135, 4.186, 6.251], [4.456, 1.32, 12.134], [8.097, 5.47, 6.627], [7.047, 3.122, 13.114], [2.338, 1.19, 6.063], [5.996, 1.137, 10.045], [5.652, 2.505, 7.696], [5.937, 7.438, 9.871], [7.182, 6.42, 9.994], [0.539, 2.217, 13.674], [0.326, 8.301, 8.688], [9.095, 4.66, 12.589], [5.387, 7.601, 8.296], [7.51, 8.94, 7.229], [8.913, 9.783, 11.614], [4.761, 6.861, 10.822], [2.685, 3.723, 8.03], [7.8, 0.941, 7.82], [1.456, 4.051, 11.154], [9.202, 10.196, 5.674], [9.046, 10.296, 13.144], [0.176, 9.542, 6.005], [3.485, 6.345, 11.708], [9.549, 5.746, 5.926], [4.452, 0.864, 10.612], [0.396, 5.286, 10.995], [5.148, 8.707, 6.034], [6.307, 1.23, 8.467], [0.181, 9.492, 7.619], [2.42, 9.121, 10.818], [6.598, 5.368, 12.418], [9.448, 8.283, 9.524], [2.451, 7.579, 11.428], [7.376, 5.006, 9.315], [5.132, 10.328, 6.29], [10.397, 3.151, 14.822], [1.743, 5.409, 6.09], [5.978, 4.854, 8.532], [2.902, 4.877, 11.28], [0.517, 6.892, 7.897], [3.477, 1.739, 9.664], [6.226, 4.75, 13.908], [0.481, 6.482, 6.323], [0.49, 7.967, 5.538], [2.345, 2.781, 5.605], [3.814, 0.568, 5.745], [6.859, 8.641, 10.584], [1.638, 8.813, 9.455], [1.142, 8.972, 16.017], [2.765, 4.144, 6.46], [6.256, 7.944, 6.965], [1.248, 3.136, 12.504], [8.972, 7.164, 11.771], [8.501, 5.274, 8.202], [7.701, 3.882, 10.432], [6.557, 0.323, 5.628], [7.849, 10.387, 6.558], [8.518, 8.419, 10.836], [1.629, 9.826, 12.011], [1.267, 0.123, 5.433], [1.273, 2.981, 9.92], [5.297, 0.058, 7.916], [2.272, 2.344, 8.776], [1.971, 1.234, 7.646], [5.749, 4.013, 7.142], [7.004, 6.656, 6.347], [9.995, 5.96, 12.198], [10.153, 2.408, 23.964], [2.127, 0.666, 20.819], [0.257, 0.463, 19.174], [8.658, 7.497, 19.127], [5.836, 6.334, 14.604], [3.755, 4.157, 24.391], [2.312, 7.656, 22.869], [4.903, 5.905, 23.957], [3.876, 5.675, 15.312], [9.71, 5.627, 19.324], [9.923, 9.202, 14.01], [10.151, 5.908, 23.972], [6.153, 5.906, 22.372], [6.195, 0.655, 24.338], [8.457, 4.035, 18.982], [7.421, 7.46, 20.769], [9.003, 7.659, 24.399], [7.17, 9.123, 18.857], [9.006, 0.664, 24.399], [4.209, 7.436, 16.462], [9.004, 4.156, 24.394], [4.902, 9.403, 23.962], [1.252, 9.41, 20.192], [0.902, 9.401, 22.387], [2.213, 7.654, 20.754], [9.206, 8.788, 15.988], [7.315, 0.676, 20.777], [0.946, 4.159, 24.337], [7.302, 4.195, 20.744], [7.175, 5.954, 18.525], [1.99, 6.587, 15.527], [3.43, 9.404, 22.575], [3.367, 1.165, 16.485], [9.525, 8.86, 17.93], [1.018, 6.091, 20.198], [8.682, 2.409, 22.575], [0.946, 0.658, 24.337], [7.568, 7.658, 22.865], [9.323, 0.378, 16.34], [3.754, 7.656, 24.39], [10.153, 9.407, 23.974], [5.945, 2.293, 20.343], [8.681, 9.41, 22.588], [3.427, 5.906, 22.574], [7.02, 6.203, 16.363], [0.909, 2.407, 22.382], [5.268, 5.004, 16.806], [7.248, 8.238, 15.819], [0.901, 5.911, 22.385], [3.433, 2.405, 22.58], [6.196, 4.163, 24.337], [1.09, 2.33, 20.14], [3.755, 0.654, 24.393], [5.892, 5.874, 20.24], [9.677, 2.738, 19.785], [1.942, 2.493, 18.332], [10.259, 7.951, 20.249], [7.569, 0.659, 22.871], [1.781, 4.226, 20.658], [8.68, 5.909, 22.584], [6.194, 7.652, 24.333], [5.845, 9.374, 20.263], [7.566, 4.159, 22.865], [2.444, 7.761, 17.206], [4.901, 2.406, 23.97], [9.093, 6.659, 16.505], [6.155, 2.412, 22.387], [4.892, 4.051, 19.764], [0.945, 7.658, 24.347], [6.156, 9.402, 22.38], [2.317, 4.156, 22.864], [2.318, 0.655, 22.866], [4.935, 7.587, 19.996], [7.415, 4.653, 15.087], [4.329, 3.064, 17.48], [4.004, 1.601, 14.278], [9.018, 3.654, 17.13], [7.599, 10.394, 13.867], [9.765, 1.281, 13.17], [6.95, 2.518, 18.614], [0.378, 4.927, 16.292], [2.249, 9.388, 18.409], [1.732, 8.373, 13.785], [5.836, 8.66, 13.962], [5.687, 2.097, 15.758], [3.9, 9.692, 14.164], [4.941, 0.656, 19.791], [1.328, 0.65, 16.994], [8.495, 0.559, 18.678], [2.871, 4.058, 16.059], [1.652, 1.281, 14.401], [8.034, 2.284, 15.243], [4.738, 4.117, 14.088], [1.703, 6.269, 18.283]]}, "run_times": ["melt and quench of 2 cells with the learned potential PET-MAD, 64 runs (166 atoms): 2,621 to 6,286 s each on 4 vCPUs (AMD EPYC, Intel Xeon).", "r²SCAN relaxation, 128 runs (166 atoms): 142 to 2,035 s each on 16 vCPUs (AMD EPYC, Intel Xeon).", "HSE06 single point, 4 runs (166 atoms): 445 to 639 s each on 16 vCPUs (AMD EPYC)."]}